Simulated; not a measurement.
{"formula": "LiAsF6", "space_group": "R-3", "property": "point defect", "of": {"defect": "W on As's site"}, "method": {"name": "r²SCAN supercell at one k-point, searched from several starting structures in PBEsol, corrected for its size, and set against HSE06's band edges", "program": "VASP 6.6.1, with our DFT code for the band edges and the permittivity, and pydefect 0.10.1 for the correction"}, "notes": ["Charges from +1 to −3 were calculated, in a supercell of 64 atoms whose images lie 9.9 Å apart. There, at one mean-value k-point, away from Γ, VASP relaxed 21 defect structures with PBEsol, and then, with r²SCAN, the best at each charge that the defect held. A relaxation stops, often at its first step in the second functional, once it is predicted to gain under 4 meV more in the first or 8 meV in the second, and that gain is counted. One that runs out of steps may have up to 50 meV left. The size correction (after Kumagai and Oba) uses a static permittivity of 4.9 to 5.4 by axis.", "Each charge's spin was chosen at a k-point that splits degenerate levels, and in PBEsol unless another came close there, so a higher one may be the true one. Only the nearest neighbours are listed, so longer bonds may be left out.", "Spin–orbit coupling is left out, though it is strong in the 5d shell of W, so any level or spin that involves that shell is less sure.", "The remaining notes are on the crystal's structure and ground state.", "The gap of a halide in r²SCAN is typically 25 to 35% too narrow, by our tests."], "caution": "Some of these results are doubtful; see the notes after them.", "structure": {"cell": {"a": 4.943, "c": 13.069}, "sites": [["Li", "3a", 0, 0, 0], ["As", "3b", 0, 0, 0.5], ["F", "18f", 0.0289, 0.4009, 0.2435]], "relaxed_in": "r²SCAN", "starting_structure": "a calculated one from the Materials Project"}, "values": {"stable_charges": null, "transition_levels": null}, "ground_state": {"method": "r²SCAN", "program": "our DFT code", "energy_above_hull_meV_per_atom": 0, "magnetic_order": "none"}, "notes_on_the_results": {"notes": ["The band edges are HSE06's, by our DFT code, 8.4 eV apart. Aligned by the mean electrostatic potential, HSE06's valence-band top lies 1.18 eV below r²SCAN's, and its conduction-band bottom 0.56 eV above r²SCAN's, whose gap is 6.64 eV with the supercell's settings. Unless it is said below, a deep level stays put while those edges move, so its depth changes by that edge's shift.", "The defect's levels aren't settled, since at a charge of −1 a run didn't finish or didn't settle.", "The study goes on without counting those runs of the defect, so none of the numbers below is settled. That leaves no calculated state at a charge of −1, though one there may be stable. It may lie far lower, so any formation energy below may be far too high, and any charge beyond those that were calculated is a guess. As the Fermi level rises through the gap, the defect's charge goes from +1 to 0, then −2. (+1/0) lies 5.05 eV above the valence-band top and 3.32 eV below the conduction-band bottom. (0/−2) isn't settled: at a charge of −1, a state that holds its hole may be missing. Whatever that state's energy, the charges 0 and −2 cross 6.72 eV above the valence-band top and 1.65 eV below the conduction-band bottom. The charge of 0 may not be stable at all, since the state at a charge of −1 may lie lower. A missing state could only deepen the donor level.", "At a charge of +1, it has 6 F at 1.84 Å, where As had 6 F at 1.74 Å. At a charge of 0, with one unpaired electron and 87% of the atoms' spin on one W, it has 6 F at 1.88 to 1.91 Å, where As had 6 F at 1.74 Å. At a charge of −2, with one unpaired electron and 73% of the atoms' spin on one W, it has 6 F at 1.90 to 1.93 Å, where As had 6 F at 1.74 Å.", "Formation energy, not settled: 0.08 eV with the Fermi level in mid-gap (−4.11 eV at the valence-band top and −2.36 eV at the conduction-band bottom), under the conditions of growth that favour the defect most, with chemical potentials, counted from the elements at 0 K, of −4.41 eV for W and −1.16 eV for As, in equilibrium with solid LiF from the Materials Project, solid AsF₃ from the Materials Project and solid WF₆ from the Materials Project. Where the energy is below zero, the defect would form until it had moved the Fermi level.", "At a charge of 0 the defect can capture a hole from the valence-band top, which frees 5.05 eV. Its luminescence isn't settled, since its levels aren't, so these numbers are only for information. The atoms then move, by 1.5 amu^½ Å in mass-weighted distance, and give 1.36 eV to phonons, so the emission peaks at 3.69 eV. Of that relaxation, 0.68 eV is the correction for the cell's size, mostly for the ions' polarisation beyond it. The motion and its forces are only those within the cell. By the forces that set off that motion, the phonons' mean energy is 78 meV, and so the Huang–Rhys factor is 17. That makes the band 0.77 eV wide at half its height in the cold, and 0.81 eV at 300 K. The two states' parabolas cross 2.5 eV up, which is the classical barrier to capture without light. Any error in HSE06's gap passes into these energies.", "At a charge of −1 at least one starting structure didn't settle, or rearranged the whole cell, and is left out. Where W has a partly filled d or f shell, its levels are less sure, since r²SCAN misplaces such a shell."], "on_the_method": {"known_error": "Twenty donors' levels were 0.15 eV from measured ones on average, but the seven deeper than 0.1 eV were 0.4 off and the worst 1.4; formation energies were 0.5 eV off for Schottky and Frenkel pairs, nearly all in halides, and a like calculation of neutral oxygen vacancies was 0.8 eV off."}}, "run_times": {"this_property": ["Our DFT code, r²SCAN single point (8 atoms, 100 k-points): 5 s on 4 vCPUs (Intel Xeon).", "Our DFT code, HSE06 single point with band energies (8 atoms, 4×4×4 k-mesh, bands at 2 k-points): 12 s on 16 vCPUs (Intel Xeon).", "Our DFT code, r²SCAN single point with band energies (8 atoms, 6×6×6 k-mesh, bands at 4 k-points): 7 s on 4 vCPUs (Intel Xeon).", "Our DFT code, r²SCAN DFPT Γ-point phonons, permittivity and Born charges with their ground state (8 atoms, 100 k-points, further k-points of its own for the field's response): 9 s on 16 vCPUs (AMD EPYC).", "pydefect, finite-size charge corrections, 22 runs: 1 to 3 s each on 4 vCPUs, summing to 52 s.", "Its runs, timed or not, include those on the perfect crystal, and any on an element, but not those behind its hull of competing phases."]}}